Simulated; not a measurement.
{"formula": "TeSe", "space_group": "Pmmn", "property": "Bader charges", "method": {"name": "r²SCAN+rVV10, with Bader's analysis of the density", "program": "our DFT code", "known_error": "In our tests on over 100 crystals, our DFT code's and VASP's mean charges of an element differed by 0.01 e in the median, and by about 0.3 e at most, in perchlorates, where our DFT code's match a calculation with all the electrons."}, "notes": ["A Bader charge is not an oxidation state: in a salt it's usually smaller, and in an alloy it also counts how the atoms share the space.", "Our own script averages the atoms' charges, and gives any maximum of the density on a bond between two like atoms of a non-metal or metalloid to those atoms.", "Electrons between the atoms, as in an electride, count as an atom's unless the density has a maximum there.", "The values leave out spin–orbit coupling."], "caution": "The crystal's structure or ground state is in some doubt; see the notes after the results.", "structure": {"origin_choice": 2, "cell": {"a": 5.511, "b": 11.278, "c": 6.527}, "sites": [["Te", "2a", 0.25, 0.25, 0.0632], ["Te", "4e", 0.25, 0.5742, 0.2884], ["Se", "2b", 0.25, 0.75, 0.5325], ["Se", "4e", 0.25, 0.0809, 0.8077]], "relaxed_in": "r²SCAN+rVV10", "starting_structure": "a calculated one from the Alexandria database"}, "values": {"mean_charges_e": {"Te": 0.34, "Se": -0.34}, "mean_basin_volumes_Å3": {"Te": 35.9, "Se": 31.7}}, "ground_state": {"method": "r²SCAN+rVV10", "program": "our DFT code", "energy_above_hull_meV_per_atom": 131, "magnetic_order": "none"}, "notes_on_the_results": {"notes": ["The remaining notes are on the crystal's structure and ground state.", "The crystal's relaxation moved far from the starting structure.", "Another structure of this formula, one from the Materials Project in space group P1, lies 129 meV per atom below the crystal.", "The ground state's bands, in r²SCAN+rVV10, touch or overlap only slightly, and that functional can close a real gap."]}, "run_times": {"this_property": ["Our DFT code, r²SCAN+rVV10 single point with Bader charges (12 atoms, 252 k-points): 27 s on 16 vCPUs (Intel Xeon)."]}}